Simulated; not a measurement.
{"material": "amorphous Be₁O₀.₆₁N₀.₂₆ on InSb", "family": "amorphous insulators on silicon, germanium and other cubic channels", "design": {"channel": "InSb", "host": "Be", "guest": null, "share": 0.3, "nitrogen": 0.3}, "what": "one periodic stack of amorphous Be₁O₀.₆₁N₀.₂₆ and InSb(001), with two interfaces", "formula": "Be126In48N36O84Sb40", "method": "A stack is periodic, with two abrupt interfaces on InSb(001), and has no native oxide, interlayer, hydrogen or fixed charge. Both of the channel's faces end in In. The insulator has just enough extra anions to take the electrons of the faces' cut bonds. The insulator was melted and quenched between the faces by the learned potential PET-MAD, with every mass set to 25 u, under restraints that keep the channel whole, its back bonds free of anions, the anions apart and the film unpolarised. Then r²SCAN relaxed it for up to about eight steps at one k-point, with the channel's inner planes held, and lined up the two sides by the potentials at their atoms. The insulator's edges are medians over 6 cells of the glass alone, which PET-MAD quenched and r²SCAN relaxed. They are from PBE0 with 1/ε∞ of exact exchange, in one snapshot of PET-MAD's zero-point and 300 K vibrations. The channel's edges are HSE06's at r²SCAN's lattice, with the valence edge raised as spin–orbit coupling raises r²SCAN's. The code is our DFT code, but for the channel's lattice and spin–orbit shift and the glass's ε∞, which are VASP's.", "check_against_measurements": {"summary": "This method failed its check, against internal photoemission from one group on 12 channels and photoemission from seven groups on silicon. Between channels, a change in the insulator's conduction edge over the channel's valence edge was 0.68 eV off (root mean square), where 0.5 was allowed and predicting no change gives 0.70. A change of insulator was 0.69 eV off for electrons, against 0.64, and 0.87 for holes, against 0.92. Without silica, both were about twice as far off as predicting no change. Against internal photoemission, the conduction edges of insulators other than silica lay 0.5 eV too low on silicon, on average, and 0.5 eV too high on germanium. Barriers for holes were 0.7 eV too high on average, and Al₂O₃'s and HfO₂'s on silicon 0.9 to 2.3 eV too high. Nine of the alloy channels weren't compared, SiGe among them. The channel's gap, which the barrier for electrons subtracts, is unchecked, as are the density, the permittivity and the bonds.", "properties": {}}, "caveats": ["The potential feels no long-range field, and it sets where the ions near the interface end up, and so the interface's dipole. Melting eight pairs again in r²SCAN moved their mean barriers by up to 0.7 eV, and the standard errors leave that out.", "A stack has a gap if r²SCAN gives it over 0.3 eV at its one k-point. The others are averaged in, and the mean is unsound if they are the majority.", "By our own rule, a cell is partly crystallised if its cations' strongest Bragg peak is over half a perfect crystal's. Glassy ones have 0.15 to 0.4 of it, and some lie between.", "The hybrid's gaps of these glasses can miss those of real films by about 2 eV either way. Silica's is 9.9 eV against a measured 8.9 (Afanas'ev and Stesmans, 2000)."], "caution": "Some of these results are doubtful; see the notes after them.", "this_stack": {"electron_barrier_ev": 4.134, "hole_barrier_ev": 2.434, "r2scan_gap_at_one_k_point_ev": 1.03}, "mean_of_all_stacks": {"electron_barrier_ev": 4.282, "hole_barrier_ev": 2.287, "percent_with_a_gap": 90.0}, "partly_crystallised": false, "strongest_bragg_peak_of_the_cations": 0.104, "mean_atom_of_the_channel_faces": {"bonds_to_insulator_anions": 1.875, "bonds_to_insulator_cations": 0.5, "bonds_along_the_face": 0.0, "share_with_under_four_bonds": 0.062}, "largest_force_left_ev_angstrom": 0.111, "quench_ps": 14.4, "structure_from_learned_potential": {"lattice_angstrom": [[13.113, 0.0, 0.0], [0.0, 13.113, 0.0], [0.0, 0.0, 31.009]], "sites_fractional": [["In", 0.9885, 0.953, 0.5268], ["In", 0.2118, 0.2251, 0.5249], ["In", 0.9932, 0.5185, 0.5374], ["In", 0.2062, 0.706, 0.534], ["In", 0.5445, 0.038, 0.5202], ["In", 0.7562, 0.2165, 0.5313], ["In", 0.4775, 0.4763, 0.5337], ["In", 0.75, 0.7278, 0.5102], ["Sb", 0.1078, 0.379, 0.4773], ["Sb", 0.3754, 0.13, 0.4772], ["Sb", 0.1362, 0.8632, 0.4747], ["Sb", 0.3646, 0.6162, 0.4821], ["Sb", 0.6251, 0.3628, 0.4826], ["Sb", 0.8864, 0.1105, 0.4757], ["Sb", 0.6216, 0.872, 0.4717], ["Sb", 0.8794, 0.6012, 0.468], ["In", 0.9975, 0.2493, 0.4224], ["In", 0.2528, 0.0021, 0.4236], ["In", 0.0013, 0.7501, 0.4222], ["In", 0.2437, 0.4933, 0.4242], ["In", 0.5004, 0.2519, 0.4235], ["In", 0.7517, 0.0015, 0.4216], ["In", 0.4888, 0.741, 0.4236], ["In", 0.7344, 0.4836, 0.4219], ["Sb", 0.125, 0.125, 0.37], ["Sb", 0.375, 0.375, 0.37], ["Sb", 0.125, 0.625, 0.37], ["Sb", 0.375, 0.875, 0.37], ["Sb", 0.625, 0.125, 0.37], ["Sb", 0.875, 0.375, 0.37], ["Sb", 0.625, 0.625, 0.37], ["Sb", 0.875, 0.875, 0.37], ["In", 0.0, 0.0, 0.3172], ["In", 0.25, 0.25, 0.3172], ["In", 0.0, 0.5, 0.3172], ["In", 0.25, 0.75, 0.3172], ["In", 0.5, 0.0, 0.3172], ["In", 0.75, 0.25, 0.3172], ["In", 0.5, 0.5, 0.3172], ["In", 0.75, 0.75, 0.3172], ["Sb", 0.125, 0.375, 0.2643], ["Sb", 0.375, 0.125, 0.2643], ["Sb", 0.125, 0.875, 0.2643], ["Sb", 0.375, 0.625, 0.2643], ["Sb", 0.625, 0.375, 0.2643], ["Sb", 0.875, 0.125, 0.2643], ["Sb", 0.625, 0.875, 0.2643], ["Sb", 0.875, 0.625, 0.2643], ["In", 0.0, 0.25, 0.2114], ["In", 0.25, 0.0, 0.2114], ["In", 0.0, 0.75, 0.2114], ["In", 0.25, 0.5, 0.2114], ["In", 0.5, 0.25, 0.2114], ["In", 0.75, 0.0, 0.2114], ["In", 0.5, 0.75, 0.2114], ["In", 0.75, 0.5, 0.2114], ["Sb", 0.125, 0.125, 0.1586], ["Sb", 0.375, 0.375, 0.1586], ["Sb", 0.125, 0.625, 0.1586], ["Sb", 0.375, 0.875, 0.1586], ["Sb", 0.625, 0.125, 0.1586], ["Sb", 0.875, 0.375, 0.1586], ["Sb", 0.625, 0.625, 0.1586], ["Sb", 0.875, 0.875, 0.1586], ["In", 0.9932, 0.0056, 0.1089], ["In", 0.2375, 0.2657, 0.1056], ["In", 0.0041, 0.4936, 0.1019], ["In", 0.2642, 0.7373, 0.1075], ["In", 0.5131, 0.9884, 0.1081], ["In", 0.7563, 0.2466, 0.106], ["In", 0.4959, 0.5074, 0.1051], ["In", 0.7454, 0.7542, 0.102], ["Sb", 0.1353, 0.387, 0.0417], ["Sb", 0.3694, 0.1175, 0.0675], ["Sb", 0.1312, 0.8749, 0.069], ["Sb", 0.3971, 0.6455, 0.0468], ["Sb", 0.6433, 0.3931, 0.0544], ["Sb", 0.8876, 0.129, 0.0508], ["Sb", 0.6365, 0.8931, 0.0463], ["Sb", 0.8838, 0.6316, 0.0484], ["In", 0.0609, 0.1977, 0.0012], ["In", 0.2595, 0.9803, 0.0141], ["In", 0.0422, 0.7573, 0.0063], ["In", 0.2493, 0.563, 0.9907], ["In", 0.5065, 0.2459, 0.0288], ["In", 0.7835, 0.013, 0.9856], ["In", 0.4782, 0.8154, 0.9888], ["In", 0.7587, 0.5123, 0.9915], ["Be", 0.7422, 0.5715, 0.9023], ["N", 0.5497, 0.8111, 0.9257], ["Be", 0.5376, 0.0946, 0.9521], ["O", 0.2155, 0.7879, 0.9032], ["Be", 0.0553, 0.5358, 0.7018], ["O", 0.6271, 0.0142, 0.948], ["Be", 0.5893, 0.3998, 0.614], ["Be", 0.4622, 0.8739, 0.7244], ["N", 0.9354, 0.5611, 0.6929], ["O", 0.0905, 0.7788, 0.7703], ["N", 0.8048, 0.6081, 0.773], ["O", 0.0511, 0.0771, 0.6554], ["Be", 0.4385, 0.4914, 0.9158], ["O", 0.8919, 0.197, 0.6802], ["Be", 0.166, 0.3645, 0.8659], ["N", 0.7494, 0.4576, 0.928], ["O", 0.7896, 0.2342, 0.6014], ["O", 0.1157, 0.4992, 0.75], ["O", 0.3212, 0.4823, 0.9402], ["O", 0.3658, 0.9861, 0.7168], ["Be", 0.5344, 0.0168, 0.8631], ["Be", 0.1458, 0.08, 0.9348], ["Be", 0.5, 0.8822, 0.7898], ["Be", 0.3093, 0.7578, 0.742], ["O", 0.6786, 0.6482, 0.9319], ["N", 0.6994, 0.108, 0.7333], ["N", 0.2581, 0.1132, 0.9066], ["Be", 0.3979, 0.3028, 0.8703], ["O", 0.8498, 0.0832, 0.8421], ["Be", 0.8539, 0.2715, 0.6417], ["Be", 0.34, 0.9894, 0.6655], ["O", 0.6613, 0.4011, 0.6524], ["N", 0.3357, 0.8853, 0.9676], ["Be", 0.2721, 0.3768, 0.9324], ["N", 0.5469, 0.9543, 0.7509], ["Be", 0.3786, 0.9739, 0.5951], ["Be", 0.5635, 0.2396, 0.6509], ["O", 0.9515, 0.0333, 0.5828], ["N", 0.9096, 0.9002, 0.8919], ["Be", 0.9755, 0.7223, 0.5786], ["Be", 0.7819, 0.7984, 0.7027], ["O", 0.8533, 0.4068, 0.7415], ["O", 0.7209, 0.8019, 0.7502], ["Be", 0.7816, 0.6813, 0.6223], ["O", 0.1806, 0.3359, 0.576], ["Be", 0.358, 0.4286, 0.7485], ["Be", 0.879, 0.8259, 0.9399], ["O", 0.3387, 0.3066, 0.6453], ["O", 0.7946, 0.6058, 0.8597], ["O", 0.7455, 0.7322, 0.5753], ["Be", 0.9432, 0.974, 0.7496], ["Be", 0.6251, 0.2098, 0.9005], ["Be", 0.3641, 0.5848, 0.7196], ["O", 0.2255, 0.8052, 0.7111], ["Be", 0.5671, 0.6874, 0.9223], ["Be", 0.0651, 0.0503, 0.5985], ["Be", 0.8717, 0.0262, 0.8867], ["Be", 0.4093, 0.3364, 0.6082], ["N", 0.191, 0.9546, 0.776], ["O", 0.5288, 0.4142, 0.9394], ["Be", 0.7006, 0.161, 0.6057], ["N", 0.3068, 0.4859, 0.7002], ["O", 0.755, 0.8423, 0.9532], ["Be", 0.9126, 0.4376, 0.6984], ["Be", 0.7026, 0.385, 0.8441], ["O", 0.4913, 0.0043, 0.5866], ["O", 0.7127, 0.9739, 0.8012], ["Be", 0.984, 0.176, 0.65], ["N", 0.0744, 0.6524, 0.563], ["Be", 0.2759, 0.2108, 0.6514], ["N", 0.6193, 0.1302, 0.6424], ["Be", 0.6261, 0.5799, 0.6138], ["Be", 0.6281, 0.3772, 0.6995], ["N", 0.6286, 0.1101, 0.864], ["O", 0.4086, 0.6203, 0.8265], ["O", 0.8732, 0.7004, 0.9373], ["Be", 0.3233, 0.4104, 0.8355], ["Be", 0.5128, 0.7141, 0.7382], ["N", 0.5758, 0.2593, 0.7051], ["O", 0.2638, 0.7915, 0.5845], ["Be", 0.5434, 0.3932, 0.8587], ["O", 0.3746, 0.3193, 0.7303], ["Be", 0.4663, 0.2467, 0.7313], ["Be", 0.7332, 0.0663, 0.8342], ["O", 0.9544, 0.5044, 0.9234], ["Be", 0.8668, 0.4212, 0.9162], ["N", 0.1395, 0.1409, 0.5753], ["Be", 0.5013, 0.9076, 0.6212], ["O", 0.4624, 0.2288, 0.8392], ["Be", 0.0024, 0.9267, 0.9305], ["Be", 0.9741, 0.7912, 0.7811], ["Be", 0.987, 0.9812, 0.6808], ["Be", 0.1829, 0.6882, 0.7887], ["Be", 0.7091, 0.8793, 0.6408], ["Be", 0.9401, 0.5828, 0.6406], ["Be", 0.26, 0.5682, 0.6547], ["Be", 0.9553, 0.7694, 0.6647], ["O", 0.7441, 0.5668, 0.6246], ["Be", 0.7623, 0.0211, 0.7056], ["Be", 0.8068, 0.533, 0.8198], ["O", 0.5552, 0.6585, 0.6344], ["Be", 0.2623, 0.9882, 0.8147], ["O", 0.1088, 0.9645, 0.9227], ["Be", 0.4568, 0.6461, 0.6598], ["Be", 0.2631, 0.2306, 0.8945], ["Be", 0.8937, 0.9578, 0.6115], ["O", 0.3424, 0.6705, 0.6487], ["Be", 0.2529, 0.4233, 0.5876], ["Be", 0.4589, 0.0392, 0.7409], ["N", 0.6336, 0.3184, 0.8777], ["O", 0.1847, 0.0978, 0.725], ["O", 0.4474, 0.4941, 0.7707], ["O", 0.5779, 0.4936, 0.5853], ["Be", 0.8142, 0.8265, 0.5796], ["O", 0.1549, 0.6057, 0.6848], ["O", 0.3678, 0.4059, 0.5727], ["O", 0.9611, 0.8711, 0.9711], ["O", 0.1235, 0.6123, 0.8183], ["Be", 0.9175, 0.1401, 0.8093], ["Be", 0.0429, 0.6646, 0.845], ["O", 0.5927, 0.6523, 0.7653], ["Be", 0.902, 0.1259, 0.7195], ["Be", 0.9765, 0.8404, 0.8546], ["N", 0.815, 0.4104, 0.829], ["O", 0.6021, 0.458, 0.8243], ["Be", 0.0978, 0.389, 0.7356], ["Be", 0.7599, 0.4602, 0.6429], ["N", 0.4232, 0.797, 0.7659], ["Be", 0.2364, 0.0785, 0.5946], ["O", 0.9033, 0.8872, 0.7794], ["Be", 0.6452, 0.2164, 0.7481], ["Be", 0.067, 0.867, 0.6315], ["Be", 0.2835, 0.8156, 0.8628], ["Be", 0.332, 0.7807, 0.6261], ["N", 0.1094, 0.2841, 0.7606], ["O", 0.2505, 0.771, 0.8165], ["O", 0.0495, 0.9425, 0.7215], ["Be", 0.647, 0.0201, 0.7626], ["Be", 0.6992, 0.0502, 0.9068], ["Be", 0.6041, 0.7584, 0.654], ["Be", 0.261, 0.0097, 0.7401], ["O", 0.0953, 0.4134, 0.8328], ["Be", 0.7862, 0.8675, 0.7863], ["Be", 0.3455, 0.1555, 0.9389], ["Be", 0.8662, 0.3589, 0.786], ["Be", 0.7594, 0.7251, 0.9449], ["N", 0.9961, 0.5011, 0.6061], ["O", 0.5993, 0.8582, 0.6255], ["O", 0.289, 0.9939, 0.5661], ["Be", 0.5863, 0.2273, 0.8359], ["N", 0.9334, 0.3173, 0.9029], ["O", 0.046, 0.6677, 0.8951], ["O", 0.4731, 0.6161, 0.7084], ["O", 0.5477, 0.7972, 0.7015], ["Be", 0.1019, 0.2539, 0.5909], ["Be", 0.962, 0.3936, 0.6236], ["Be", 0.412, 0.1555, 0.8061], ["Be", 0.4781, 0.5097, 0.8209], ["O", 0.4004, 0.7807, 0.864], ["Be", 0.8972, 0.3279, 0.8515], ["O", 0.4794, 0.6116, 0.909], ["Be", 0.1606, 0.7258, 0.6844], ["O", 0.1731, 0.2427, 0.6776], ["Be", 0.2509, 0.7985, 0.9515], ["O", 0.0782, 0.7695, 0.6561], ["N", 0.1428, 0.3553, 0.9165], ["O", 0.0846, 0.8689, 0.8463], ["Be", 0.6186, 0.3949, 0.78], ["Be", 0.0283, 0.4167, 0.9117], ["N", 0.2816, 0.6394, 0.7543], ["Be", 0.631, 0.8708, 0.7224], ["Be", 0.883, 0.6397, 0.7261], ["Be", 0.0986, 0.0317, 0.7526], ["O", 0.7616, 0.8047, 0.8328], ["N", 0.4278, 0.4294, 0.8618], ["Be", 0.1534, 0.8517, 0.8059], ["Be", 0.1547, 0.9077, 0.8839], ["Be", 0.3397, 0.5682, 0.7906], ["Be", 0.3361, 0.3717, 0.6872], ["Be", 0.4812, 0.3053, 0.9379], ["Be", 0.8262, 0.6952, 0.8276], ["O", 0.1793, 0.0974, 0.9871], ["O", 0.5628, 0.2106, 0.945], ["Be", 0.8013, 0.8673, 0.8731], ["Be", 0.6496, 0.8876, 0.9308], ["O", 0.2596, 0.9373, 0.8604], ["O", 0.9567, 0.8982, 0.6462], ["Be", 0.0135, 0.2126, 0.7693], ["N", 0.2754, 0.0878, 0.6451], ["N", 0.9445, 0.2672, 0.8084], ["Be", 0.7649, 0.4927, 0.7479], ["N", 0.6455, 0.121, 0.5586], ["O", 0.7307, 0.7532, 0.6596], ["O", 0.2733, 0.4686, 0.7993], ["N", 0.0103, 0.2786, 0.6237], ["Be", 0.576, 0.0808, 0.5998], ["O", 0.7054, 0.9324, 0.884], ["O", 0.1193, 0.9339, 0.5985], ["Be", 0.6402, 0.3969, 0.921], ["Be", 0.6655, 0.8946, 0.837], ["O", 0.0463, 0.402, 0.6911], ["Be", 0.2248, 0.9018, 0.5815], ["Be", 0.0581, 0.3264, 0.8047], ["O", 0.8578, 0.392, 0.6519], ["Be", 0.0849, 0.3158, 0.6623], ["O", 0.2698, 0.3092, 0.8526], ["O", 0.5448, 0.9032, 0.8374], ["Be", 0.7033, 0.6829, 0.7646], ["O", 0.4406, 0.9822, 0.8925], ["Be", 0.4265, 0.6649, 0.8716], ["O", 0.6311, 0.2755, 0.791], ["O", 0.9116, 0.6955, 0.6229], ["Be", 0.1383, 0.864, 0.7377], ["O", 0.2163, 0.522, 0.6106], ["Be", 0.5541, 0.5483, 0.7436], ["Be", 0.4801, 0.8585, 0.8839], ["O", 0.7865, 0.9194, 0.6059], ["N", 0.1715, 0.7002, 0.9706], ["N", 0.9776, 0.0976, 0.7646], ["O", 0.947, 0.7334, 0.8271], ["O", 0.4532, 0.1476, 0.7589], ["O", 0.7157, 0.9208, 0.6909], ["N", 0.6455, 0.4579, 0.7377], ["Be", 0.3741, 0.7434, 0.8105], ["Be", 0.1661, 0.105, 0.6722], ["O", 0.8806, 0.014, 0.7058], ["Be", 0.0501, 0.2663, 0.9163], ["O", 0.4234, 0.0804, 0.9623], ["Be", 0.9119, 0.1839, 0.9236], ["Be", 0.2123, 0.5534, 0.7257], ["Be", 0.636, 0.1464, 0.6916], ["O", 0.5199, 0.3066, 0.614], ["N", 0.3841, 0.8952, 0.6363], ["O", 0.9202, 0.8173, 0.5554], ["Be", 0.3912, 0.9786, 0.9397], ["N", 0.3623, 0.2797, 0.926], ["N", 0.8162, 0.0931, 0.9254], ["O", 0.894, 0.7547, 0.7094], ["Be", 0.1392, 0.7049, 0.9191], ["O", 0.3444, 0.0697, 0.822], ["Be", 0.1715, 0.2174, 0.728], ["Be", 0.1062, 0.5616, 0.6], ["Be", 0.1467, 0.5015, 0.8017], ["Be", 0.9517, 0.6222, 0.9183], ["N", 0.0307, 0.1577, 0.9358], ["Be", 0.3216, 0.0393, 0.873]]}, "structure_after_r2scan": {"lattice_angstrom": [[13.113, 0.0, 0.0], [0.0, 13.113, 0.0], [0.0, 0.0, 31.009]], "sites_fractional": [["In", 0.9759, 0.9531, 0.5254], ["In", 0.2075, 0.2227, 0.5256], ["In", 0.9905, 0.515, 0.5367], ["In", 0.2, 0.7059, 0.5339], ["In", 0.5407, 0.032, 0.5221], ["In", 0.7461, 0.2186, 0.532], ["In", 0.4703, 0.4752, 0.5343], ["In", 0.7554, 0.7243, 0.511], ["Sb", 0.1079, 0.3775, 0.4775], ["Sb", 0.3733, 0.1273, 0.4792], ["Sb", 0.1304, 0.865, 0.4757], ["Sb", 0.3613, 0.6175, 0.4827], ["Sb", 0.62, 0.3647, 0.4828], ["Sb", 0.8786, 0.1132, 0.4759], ["Sb", 0.6234, 0.8693, 0.4739], ["Sb", 0.8789, 0.5973, 0.4666], ["In", 0.996, 0.2477, 0.4228], ["In", 0.2513, 0.0007, 0.4245], ["In", 0.0002, 0.7493, 0.4224], ["In", 0.2441, 0.4932, 0.4245], ["In", 0.4972, 0.2486, 0.4243], ["In", 0.7484, 0.9988, 0.4218], ["In", 0.4892, 0.7417, 0.4249], ["In", 0.7319, 0.4813, 0.4216], ["Sb", 0.125, 0.125, 0.37], ["Sb", 0.375, 0.375, 0.37], ["Sb", 0.125, 0.625, 0.37], ["Sb", 0.375, 0.875, 0.37], ["Sb", 0.625, 0.125, 0.37], ["Sb", 0.875, 0.375, 0.37], ["Sb", 0.625, 0.625, 0.37], ["Sb", 0.875, 0.875, 0.37], ["In", 0.0, 0.0, 0.3172], ["In", 0.25, 0.25, 0.3172], ["In", 0.0, 0.5, 0.3172], ["In", 0.25, 0.75, 0.3172], ["In", 0.5, 0.0, 0.3172], ["In", 0.75, 0.25, 0.3172], ["In", 0.5, 0.5, 0.3172], ["In", 0.75, 0.75, 0.3172], ["Sb", 0.125, 0.375, 0.2643], ["Sb", 0.375, 0.125, 0.2643], ["Sb", 0.125, 0.875, 0.2643], ["Sb", 0.375, 0.625, 0.2643], ["Sb", 0.625, 0.375, 0.2643], ["Sb", 0.875, 0.125, 0.2643], ["Sb", 0.625, 0.875, 0.2643], ["Sb", 0.875, 0.625, 0.2643], ["In", 0.0, 0.25, 0.2114], ["In", 0.25, 0.0, 0.2114], ["In", 0.0, 0.75, 0.2114], ["In", 0.25, 0.5, 0.2114], ["In", 0.5, 0.25, 0.2114], ["In", 0.75, 0.0, 0.2114], ["In", 0.5, 0.75, 0.2114], ["In", 0.75, 0.5, 0.2114], ["Sb", 0.125, 0.125, 0.1586], ["Sb", 0.375, 0.375, 0.1586], ["Sb", 0.125, 0.625, 0.1586], ["Sb", 0.375, 0.875, 0.1586], ["Sb", 0.625, 0.125, 0.1586], ["Sb", 0.875, 0.375, 0.1586], ["Sb", 0.625, 0.625, 0.1586], ["Sb", 0.875, 0.875, 0.1586], ["In", 0.9936, 0.0049, 0.109], ["In", 0.241, 0.2646, 0.1043], ["In", 0.0022, 0.4941, 0.1011], ["In", 0.2628, 0.7385, 0.107], ["In", 0.5126, 0.9909, 0.1072], ["In", 0.7566, 0.2459, 0.1062], ["In", 0.4951, 0.5073, 0.1046], ["In", 0.7441, 0.7543, 0.1015], ["Sb", 0.1319, 0.3843, 0.0409], ["Sb", 0.3761, 0.1226, 0.063], ["Sb", 0.1297, 0.8756, 0.0676], ["Sb", 0.3923, 0.6429, 0.0455], ["Sb", 0.6438, 0.3929, 0.0547], ["Sb", 0.8833, 0.1247, 0.051], ["Sb", 0.6328, 0.8903, 0.0449], ["Sb", 0.8796, 0.6304, 0.0471], ["In", 0.0536, 0.1938, 0.0008], ["In", 0.2586, 0.9832, 0.0131], ["In", 0.0325, 0.7594, 0.0057], ["In", 0.2398, 0.5616, 0.9906], ["In", 0.5171, 0.2468, 0.021], ["In", 0.7862, 0.0033, 0.985], ["In", 0.4698, 0.8123, 0.9875], ["In", 0.7504, 0.5118, 0.9906], ["Be", 0.7325, 0.5686, 0.902], ["N", 0.542, 0.8086, 0.9246], ["Be", 0.5274, 0.09, 0.9519], ["O", 0.2064, 0.7854, 0.9029], ["Be", 0.0468, 0.5354, 0.7006], ["O", 0.6157, 0.0111, 0.9472], ["Be", 0.5817, 0.3988, 0.614], ["Be", 0.4528, 0.8733, 0.7245], ["N", 0.9269, 0.562, 0.692], ["O", 0.0812, 0.7772, 0.77], ["N", 0.7955, 0.6083, 0.7735], ["O", 0.0433, 0.076, 0.6546], ["Be", 0.4268, 0.49, 0.9154], ["O", 0.8855, 0.1973, 0.6802], ["Be", 0.1545, 0.362, 0.8651], ["N", 0.7391, 0.4547, 0.9277], ["O", 0.7834, 0.2343, 0.6011], ["O", 0.1063, 0.4984, 0.7491], ["O", 0.31, 0.4816, 0.9393], ["O", 0.3565, 0.9858, 0.7172], ["Be", 0.5254, 0.0149, 0.8631], ["Be", 0.1368, 0.0772, 0.9342], ["Be", 0.4909, 0.8803, 0.7896], ["Be", 0.3, 0.7557, 0.741], ["O", 0.6703, 0.645, 0.9326], ["N", 0.6913, 0.1087, 0.7344], ["N", 0.2472, 0.1114, 0.9056], ["Be", 0.386, 0.3003, 0.8697], ["O", 0.8397, 0.0823, 0.842], ["Be", 0.8501, 0.272, 0.6408], ["Be", 0.3308, 0.9877, 0.6661], ["O", 0.6528, 0.4003, 0.6527], ["N", 0.3275, 0.8834, 0.9663], ["Be", 0.2614, 0.3754, 0.9322], ["N", 0.5376, 0.9532, 0.7505], ["Be", 0.3689, 0.9773, 0.5964], ["Be", 0.557, 0.2408, 0.6514], ["O", 0.9431, 0.0308, 0.5821], ["N", 0.9005, 0.8974, 0.8918], ["Be", 0.9655, 0.7202, 0.5769], ["Be", 0.7722, 0.7977, 0.7024], ["O", 0.8454, 0.4079, 0.7413], ["O", 0.7114, 0.8011, 0.7498], ["Be", 0.7716, 0.681, 0.6225], ["O", 0.1734, 0.3341, 0.5761], ["Be", 0.3425, 0.425, 0.7504], ["Be", 0.8698, 0.8244, 0.939], ["O", 0.3329, 0.3053, 0.6458], ["O", 0.7851, 0.6037, 0.8597], ["O", 0.7352, 0.7306, 0.5756], ["Be", 0.9339, 0.9725, 0.749], ["Be", 0.6147, 0.2084, 0.9008], ["Be", 0.3598, 0.577, 0.7225], ["O", 0.2162, 0.8039, 0.7106], ["Be", 0.5586, 0.6844, 0.9222], ["Be", 0.0568, 0.048, 0.5981], ["Be", 0.8608, 0.0234, 0.8861], ["Be", 0.4024, 0.3342, 0.6082], ["N", 0.1807, 0.9525, 0.7757], ["O", 0.5172, 0.4125, 0.9395], ["Be", 0.6956, 0.1598, 0.6064], ["N", 0.2977, 0.484, 0.6999], ["O", 0.746, 0.8393, 0.9523], ["Be", 0.9031, 0.4387, 0.698], ["Be", 0.691, 0.3777, 0.8425], ["O", 0.4824, 0.0081, 0.5879], ["O", 0.703, 0.9725, 0.8012], ["Be", 0.977, 0.1753, 0.6501], ["N", 0.0668, 0.6518, 0.5622], ["Be", 0.2687, 0.21, 0.6515], ["N", 0.6142, 0.1314, 0.6433], ["Be", 0.6172, 0.5803, 0.6135], ["Be", 0.6193, 0.3771, 0.6998], ["N", 0.6186, 0.1091, 0.8645], ["O", 0.3974, 0.6184, 0.8267], ["O", 0.8661, 0.6988, 0.9376], ["Be", 0.3117, 0.4078, 0.835], ["Be", 0.5033, 0.7137, 0.7375], ["N", 0.5665, 0.2599, 0.7058], ["O", 0.2576, 0.792, 0.5837], ["Be", 0.5324, 0.3936, 0.8587], ["O", 0.362, 0.3164, 0.7313], ["Be", 0.4559, 0.246, 0.7315], ["Be", 0.7227, 0.0649, 0.8343], ["O", 0.9446, 0.5009, 0.9241], ["Be", 0.8561, 0.4176, 0.9161], ["N", 0.1311, 0.1398, 0.5752], ["Be", 0.492, 0.9089, 0.6214], ["O", 0.4506, 0.2266, 0.8392], ["Be", 0.9918, 0.9287, 0.9304], ["Be", 0.9659, 0.7906, 0.7816], ["Be", 0.9783, 0.9802, 0.6803], ["Be", 0.175, 0.6861, 0.7885], ["Be", 0.6994, 0.8801, 0.6409], ["Be", 0.9308, 0.5834, 0.6397], ["Be", 0.2534, 0.568, 0.6543], ["Be", 0.9461, 0.7686, 0.6638], ["O", 0.735, 0.5663, 0.6249], ["Be", 0.753, 0.021, 0.7058], ["Be", 0.7957, 0.5302, 0.8201], ["O", 0.5453, 0.6588, 0.6336], ["Be", 0.2513, 0.9864, 0.8143], ["O", 0.1005, 0.9602, 0.9234], ["Be", 0.4472, 0.6459, 0.6596], ["Be", 0.2495, 0.2299, 0.8946], ["Be", 0.8847, 0.9583, 0.6116], ["O", 0.3341, 0.6697, 0.6473], ["Be", 0.2452, 0.4223, 0.5873], ["Be", 0.4497, 0.0383, 0.7413], ["N", 0.6209, 0.3171, 0.8779], ["O", 0.1751, 0.0965, 0.7246], ["O", 0.4346, 0.4956, 0.7694], ["O", 0.5713, 0.4927, 0.5853], ["Be", 0.8031, 0.8256, 0.5795], ["O", 0.1464, 0.6049, 0.6839], ["O", 0.3602, 0.4028, 0.5724], ["O", 0.9467, 0.8758, 0.9716], ["O", 0.1151, 0.6099, 0.818], ["Be", 0.9075, 0.1382, 0.8087], ["Be", 0.0345, 0.6624, 0.8448], ["O", 0.5829, 0.6529, 0.7654], ["Be", 0.8932, 0.125, 0.719], ["Be", 0.9674, 0.8375, 0.8548], ["N", 0.8034, 0.4072, 0.8287], ["O", 0.589, 0.4577, 0.8239], ["Be", 0.0884, 0.3886, 0.7341], ["Be", 0.7515, 0.4596, 0.6433], ["N", 0.4128, 0.7962, 0.7653], ["Be", 0.2275, 0.0772, 0.5944], ["O", 0.8942, 0.8859, 0.779], ["Be", 0.6353, 0.2162, 0.7496], ["Be", 0.0593, 0.8661, 0.6311], ["Be", 0.2745, 0.8136, 0.8623], ["Be", 0.3246, 0.7802, 0.6253], ["N", 0.0988, 0.2834, 0.7593], ["O", 0.241, 0.7693, 0.8162], ["O", 0.0406, 0.9411, 0.7208], ["Be", 0.6376, 0.0191, 0.7629], ["Be", 0.6893, 0.0476, 0.9075], ["Be", 0.5938, 0.7589, 0.6535], ["Be", 0.2516, 0.0089, 0.7403], ["O", 0.0851, 0.4113, 0.8318], ["Be", 0.7769, 0.8665, 0.7861], ["Be", 0.3343, 0.1536, 0.9382], ["Be", 0.8559, 0.3575, 0.7854], ["Be", 0.7515, 0.7225, 0.945], ["N", 0.9885, 0.5018, 0.6054], ["O", 0.5901, 0.8594, 0.625], ["O", 0.2813, 0.9942, 0.5658], ["Be", 0.574, 0.2265, 0.8365], ["N", 0.9227, 0.3137, 0.9027], ["O", 0.0376, 0.664, 0.895], ["O", 0.4643, 0.6158, 0.708], ["O", 0.5379, 0.7969, 0.701], ["Be", 0.0931, 0.253, 0.5906], ["Be", 0.9555, 0.3952, 0.6243], ["Be", 0.4012, 0.1544, 0.8059], ["Be", 0.467, 0.5075, 0.8201], ["O", 0.3913, 0.779, 0.8636], ["Be", 0.8874, 0.3249, 0.8509], ["O", 0.4704, 0.6094, 0.9086], ["Be", 0.1515, 0.7247, 0.6838], ["O", 0.1647, 0.2414, 0.6769], ["Be", 0.2412, 0.7977, 0.9514], ["O", 0.0691, 0.7681, 0.6554], ["N", 0.1324, 0.3514, 0.916], ["O", 0.0751, 0.8666, 0.8464], ["Be", 0.6085, 0.3966, 0.7799], ["Be", 0.0177, 0.4126, 0.9123], ["N", 0.272, 0.6376, 0.7544], ["Be", 0.6214, 0.8698, 0.7221], ["Be", 0.8742, 0.6402, 0.7253], ["Be", 0.0889, 0.03, 0.7521], ["O", 0.7526, 0.8025, 0.8325], ["N", 0.4162, 0.4272, 0.8611], ["Be", 0.1439, 0.8496, 0.8057], ["Be", 0.1457, 0.9042, 0.8841], ["Be", 0.3288, 0.5668, 0.7909], ["Be", 0.3278, 0.3697, 0.6877], ["Be", 0.4676, 0.3051, 0.9374], ["Be", 0.8172, 0.6922, 0.8267], ["O", 0.1729, 0.0963, 0.9864], ["O", 0.5526, 0.2093, 0.9467], ["Be", 0.7914, 0.8645, 0.8732], ["Be", 0.6402, 0.8872, 0.9305], ["O", 0.2498, 0.9353, 0.86], ["O", 0.9487, 0.8977, 0.6454], ["Be", 0.0041, 0.2106, 0.7687], ["N", 0.2683, 0.087, 0.6448], ["N", 0.9344, 0.2654, 0.8075], ["Be", 0.7562, 0.4933, 0.7484], ["N", 0.6392, 0.1198, 0.5595], ["O", 0.7208, 0.7531, 0.6594], ["O", 0.2642, 0.4638, 0.7975], ["N", 0.0008, 0.2783, 0.6231], ["Be", 0.568, 0.0841, 0.6008], ["O", 0.6971, 0.9318, 0.8835], ["O", 0.1115, 0.9323, 0.5979], ["Be", 0.6292, 0.395, 0.921], ["Be", 0.6567, 0.8934, 0.8369], ["O", 0.0389, 0.4031, 0.6893], ["Be", 0.2171, 0.9015, 0.5803], ["Be", 0.0473, 0.3256, 0.8032], ["O", 0.8503, 0.3927, 0.6518], ["Be", 0.0772, 0.3151, 0.6614], ["O", 0.2585, 0.3071, 0.8524], ["O", 0.5365, 0.9007, 0.837], ["Be", 0.6935, 0.6831, 0.7648], ["O", 0.4306, 0.9796, 0.8913], ["Be", 0.4167, 0.6635, 0.8714], ["O", 0.6219, 0.2771, 0.7922], ["O", 0.9025, 0.6959, 0.6216], ["Be", 0.1291, 0.8624, 0.7374], ["O", 0.2093, 0.522, 0.6097], ["Be", 0.5462, 0.5493, 0.7433], ["Be", 0.4715, 0.8563, 0.8831], ["O", 0.7781, 0.9187, 0.606], ["N", 0.1618, 0.6994, 0.9704], ["N", 0.9688, 0.0954, 0.7644], ["O", 0.9386, 0.7313, 0.8271], ["O", 0.4453, 0.1468, 0.7592], ["O", 0.7058, 0.9214, 0.6909], ["N", 0.637, 0.459, 0.7377], ["Be", 0.3643, 0.7418, 0.8098], ["Be", 0.1581, 0.1037, 0.672], ["O", 0.8714, 0.0135, 0.7051], ["Be", 0.0394, 0.2627, 0.9162], ["O", 0.4125, 0.0776, 0.9605], ["Be", 0.9015, 0.1796, 0.9237], ["Be", 0.2037, 0.5532, 0.7248], ["Be", 0.629, 0.1482, 0.6925], ["O", 0.5132, 0.3053, 0.6135], ["N", 0.3754, 0.8952, 0.6364], ["O", 0.9061, 0.8136, 0.5521], ["Be", 0.3811, 0.9763, 0.9377], ["N", 0.3505, 0.2779, 0.9257], ["N", 0.8071, 0.0888, 0.9258], ["O", 0.884, 0.755, 0.7082], ["Be", 0.1309, 0.7019, 0.9189], ["O", 0.333, 0.0682, 0.8209], ["Be", 0.1619, 0.2161, 0.7272], ["Be", 0.0994, 0.5625, 0.5999], ["Be", 0.1361, 0.4994, 0.8006], ["Be", 0.9437, 0.619, 0.9187], ["N", 0.021, 0.1534, 0.9357], ["Be", 0.3102, 0.0382, 0.8719]]}, "definitions": "The barrier for holes is the channel's valence edge less the insulator's, and that for electrons is the insulator's conduction edge less the channel's. By our own rule, the glass's valence edge passes over one filled level for every 20 anions, which in oxides usually puts it 0.2 to 0.7 eV under the highest, and with nitrogen can put it further. Its conduction edge passes over up to as many empty levels that are spread over fewer than ten atoms.", "notes_on_the_results": {"caveats": ["The channel has next to no gap in this calculation, and any that the real one has would lower the barrier for electrons."]}, "run_times": ["r²SCAN and HSE06 on the channel's crystal in our DFT code (8 atoms): 59 s on 16 vCPUs (AMD EPYC).", "melt, quench and vibrations of the glass with PET-MAD, 6 runs (161 atoms): 1,662 to 3,516 s each on 4 vCPUs (AMD EPYC, Intel Xeon).", "r²SCAN relaxation of the glass in our DFT code, 6 runs (161 atoms): 75 to 212 s each on 16 vCPUs (AMD EPYC).", "levels of the glass in our DFT code, once with HSE06 and twice with dielectric-dependent PBE0, 6 runs (161 atoms): 147 to 275 s each on 16 vCPUs (AMD EPYC).", "melt and quench of the insulator on the channel with PET-MAD, 10 runs (334 atoms): 760 to 2,169 s each on 16 vCPUs (AMD EPYC, Intel Xeon).", "r²SCAN relaxation of the stack in our DFT code, 10 runs (334 atoms): 250 to 619 s each on 16 vCPUs (AMD EPYC, Intel Xeon)."]}